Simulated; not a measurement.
{"formula": "TaMnRuRh", "space_group": "F-43m", "property": "magnetic ground state among collinear orders", "method": {"name": "r²SCAN", "program": "dft", "known_error": "On metals of V to Ni other than oxides and halides in our tests, it told rightly whether a magnet has a net moment or is an antiferromagnet in 82 of 96, made strong magnets' net moments 14% too large on average, and gave moments to 13 of 22 that have no magnetic order. Its competing phases and elements may have used any of our builds. Put on one zero, their energies agreed within 0.13 meV per atom in nine of ten, but about one magnetic run in fifty ended in another state."}, "notes": ["The moments are spins alone, and a site's is that within a sphere whose radius is about 0.4 of its atom's shortest bond.", "The values with spin–orbit coupling rest on a further run, with no atom moved and the spins started along c. All the others leave it out.", "Moments that are too large can reverse the polarisation's sign, as they do in iron.", "In our tests r²SCAN made most magnetic metals' net moments too large, a few by over half. A weak moment can be several times too large, and even a large one may not be real."], "caution": "Some of these results are doubtful; see the notes after them.", "structure": {"cell": {"a": 6.198}, "sites": [["Ta", "4a", 0, 0, 0], ["Mn", "4b", 0.5, 0.5, 0.5], ["Ru", "4c", 0.25, 0.25, 0.25], ["Rh", "4d", 0.75, 0.75, 0.75]], "relaxed_in": "r²SCAN", "starting_structure": "a calculated one from the Alexandria database"}, "values": {"magnetic_order": "ferromagnetic", "kind_of_order_is_decided_in_this_method": true, "net_moment_μB_per_formula_unit": 4.9, "magnetisation_T": 0.96, "site_moments_μB": {"Mn": 3.97, "Ru": 0.47, "Rh": 0.46}, "spin_polarisation_at_fermi_level_percent": -13, "with_spin_orbit": {"sizes_of_spin_moments_μB": {"Mn": 3.97, "Ru": 0.47, "Rh": 0.46}, "net_spin_moment_μB_per_formula_unit": 4.9}, "without_it_on_the_same_k_points": {"sizes_of_spin_moments_μB": {"Mn": 3.97, "Ru": 0.47, "Rh": 0.46}, "net_spin_moment_μB_per_formula_unit": 4.9}, "list_of_orders": [{"order": "parallel spins", "energy_meV_per_magnetic_atom": 0}, {"order": "spins opposed in 1/4 of the Mn–Mn pairs at 4.38 Å and half at 6.20 Å", "energy_meV_per_magnetic_atom": 64}, {"order": "spins opposed in half of the Mn–Mn pairs at 4.38 Å and all at 6.20 Å", "energy_meV_per_magnetic_atom": 81}, {"order": "spins opposed in 2/3 of the Mn–Mn pairs at 4.38 Å and 1/3 at 6.20 Å", "energy_meV_per_magnetic_atom": 92}]}, "ground_state": {"method": "r²SCAN", "program": "dft", "energy_above_hull_meV_per_atom": 0}, "notes_on_the_results": {"notes": ["By their coarse meshes of k-points, the list's energies can be several meV off.", "The polarisation is averaged over about 0.1 eV, and is negative since it favours the minority spin.", "This is the lowest state found from six collinear starts. The list's distances and energies, per Mn, are from rougher runs with fewer k-points, on the structure relaxed from parallel spins. With the two compared states relaxed and with the full k-points, the best other state of short period (spins opposed in half of the pairs at 4.38 Å and all at 6.20 Å) lies 74 meV per Mn higher. An order that turns over less often, as with two layers up and two down, or unevenly, as with one spin in four, lies closer to parallel spins, at +64 meV per Mn in the rougher runs, but isn't counted as the best other state. The list leaves out further states, from +99 up."]}}